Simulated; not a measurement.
{"formula": "CsCmS2", "space_group": "R-3m", "property": "electric field gradients and quadrupole couplings", "method": {"name": "r²SCAN+rVV10", "program": "dft", "known_error": "In our tests on 74 crystals, none a known magnet or with a U, 83 quadrupole couplings lay typically 10% from the measured ones, but small ones can be far off, and in four salts with nearly degenerate d orbitals Fe's Mössbauer splittings were mostly 1.6 to 3 times too large."}, "notes": ["The gradients are for atoms at rest. Vzz is the tensor's principal value of largest size. A coupling is the size of eQVzz/h, for the isotope's tabulated quadrupole moment Q (Stone, IAEA, INDC(NDS)-0833, 2021).", "Spin–orbit coupling is left out, which can move the gradients at and beside Cm. In our tests it moved some heavy elements' by next to nothing, and Bi's in Bi₂Se₃ by over half.", "The gradients are those of the magnetic state, whose order, uneven filling of the orbitals or slight distortion can give a site a gradient or an asymmetry that the structure's symmetry forbids. Where it makes a site's atoms differ, the largest is given. An NQR line leaves out the hyperfine field of that order, which would split it.", "The remaining notes are on the crystal's structure and ground state.", "Nearly all the compounds of Cm from which the hull is built are copies of like elements' compounds, so a missing competing phase is likelier than usual.", "A non-collinear magnetic order, of which none was calculated, may be lower.", "The gap in r²SCAN+rVV10 is typically 20 to 30% too narrow, by our tests.", "With spin–orbit coupling a gap in r²SCAN+rVV10 is usually too narrow, so it needn't be nearer the real one than the gap without.", "r²SCAN+rVV10 can choose the wrong magnetic order, or give one to a crystal that really has none."], "values": {"sites": {"Cs": {"Vzz_1e21_V_per_m2": -16.4, "asymmetry": 0.0, "isotope": "133Cs", "quadrupole_coupling_size_MHz": 1.36, "highest_NQR_line_MHz": 0.291}, "Cm": {"Vzz_1e21_V_per_m2": null}, "S": {"Vzz_1e21_V_per_m2": -0.168, "asymmetry": 0.15, "Vzz_axis": "along c", "isotope": "33S", "quadrupole_coupling_size_MHz": 0.281, "highest_NQR_line_MHz": 0.141}}}, "structure": {"cell": {"a": 4.146, "c": 24.111}, "sites": [["Cs", "3a", 0, 0, 0], ["Cm", "3b", 0, 0, 0.5], ["S", "6c", 0, 0, 0.2286]], "relaxed_in": "r²SCAN+rVV10", "starting_structure": "a guess, made by putting other elements into another crystal's structure, with its cell estimated from like compounds, by learned potentials and a fit to DFT's volumes"}, "ground_state": {"method": "r²SCAN+rVV10", "program": "dft", "energy_above_hull_meV_per_atom": 0, "magnetic_order": "antiferromagnetic"}, "notes_on_the_results": {"notes": ["In 10²¹ V/m², Vzz comes out as +13.3 (asymmetry 0.03) at Cm. That isn't given as a value, since the f shell may be partly filled, and this calculation can't be relied on for which of its orbitals are filled.", "By Löwdin's projections, S's p orbital along the axis of Vzz holds 1.57 electrons, and the two across it 1.58 each on average. These counts move charge from anions to cations, so they compare only between sites with like neighbours, and to about 0.03 electron. In our tests an imbalance of under 0.2 electron followed the gradient poorly."]}, "run_times": {"this_property": ["r²SCAN+rVV10 single point with electric field gradients (8 atoms, 196 k-points, spin-polarised): 16 s on 16 vCPUs (Intel Xeon).", "r²SCAN+rVV10 single point (8 atoms, 196 k-points, spin-polarised): 25 s on 16 vCPUs (Intel Xeon).", "Together these used 11 vCPU-minutes."]}}